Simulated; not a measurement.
{"material": "P4/mmm TiAlN₂(110) [rock salt (100)] on Pm-3m NiAl(110)", "family": "joints between two conductors", "design": {"substrate": "NiAl", "film": "TiAlN2", "fit": 1}, "method": "One abrupt interface between two stoichiometric slabs in vacuum, at 0 K, with the film strained to the substrate. Indices are on the axes of each space group's standard setting. Each crystal was relaxed beforehand in r²SCAN+rVV10 in VASP. The learned potential PET-MAD ranked its faces and endings, and with D3 chose the arrangement, and but for magnetic metals and some other magnets set the film's thinning and inner displacements and each slab's far face, which DFT holds as they are. r²SCAN+rVV10 in our DFT code (PAW, 480 eV, dipole correction) relaxed up to 6 Å on each side of the interface, and the same atoms of each slab alone, for up to three pairs of endings. The values are those of the pair with the highest work of separation less the cost of its two cuts, which is the potential's less what the bare slabs gain in DFT.", "check_against_measurements": {"summary": "The works were compared with published values for 30 pairs. The 6 pairs of solid elements, whose values rest on estimated surface energies, were 0.27 J/m² off (root mean square), but the 24 of a metal on a carbide, nitride or boride, mostly measured as liquid drops and then raised by 28% (the median by which the solid metals' calculated surface energies exceed their liquids' measured surface tensions), were 1.3 J/m² too high on average, and their differences hardly beat predicting none (1.15 against 1.26 J/m²). The work functions of 41 faces, nearly all of elements, were 0.31 eV off, and 0.11 eV too low on average. Works between other compounds, and the distance, are unchecked. About a fifth of the library was added after this comparison: most of its magnets, ordered alloys and semimetals, every crystal of over 24 atoms, and those with Pr, Nd or a noble gas.", "properties": {"work of separation": {"bar": "missed, with an error in a change of 1.18 J/m², against a bar of 0.45 and 1.44 for predicting no change", "least_change_taken_as_resolved": "1.45 J/m²"}, "contact potential": {"bar": "missed, with an error in a change of 0.41 eV, against a bar of 0.30 and 0.82 for predicting no change", "least_change_taken_as_resolved": "0.45 eV"}}}, "warnings": ["TiAlN₂ is a small ordered cell, which stands for a crystal whose mixed atoms are usually disordered.", "Nothing tests how far the two crystals would react in time, or whether this interface could be grown. Other faces, endings or oxygen contents can give very different values."], "substrate": {"formula": "NiAl", "space_group": "Pm-3m", "lattice_lengths_A": [2.857, 2.857, 2.857], "face": "(110)", "cells_in_the_ending": 1, "outer_planes_before_relaxing": "NiAl, NiAl at 2.0 Å", "on_the_relaxed_bare_face": "each element's outermost atom lies at a depth of 0.0 Å for Al and 0.2 Å for Ni", "bare_work_function_eV": 4.89}, "film": {"formula": "TiAlN2", "space_group": "P4/mmm", "lattice_lengths_A": [2.923, 2.923, 4.207], "face": "(110)", "cells_in_the_ending": 1, "outer_planes_before_relaxing": "TiAlN₂, TiAlN₂ at 2.1 Å", "on_the_relaxed_bare_face": "each element's outermost atom lies at a depth of 0.0 Å for N, 0.2 Å for Ti and 0.2 Å for Al", "note": "The lattice lengths are the unstrained crystal's, and the bare levels the strained film's.", "bare_work_function_eV": 2.48}, "fit": "2 cells of TiAlN₂(110) on 3 of NiAl(110), with [1-10] along [1-10], in 34.6 Å² and 84 atoms; the film is strained by +1.9% and −2.3% in the plane and +0.3% along its normal", "values": {"work_of_separation_J_per_m2": 1.7, "shortest_distance_across_A": 2.01, "contact_potential_eV": -2.41}, "standard_errors": {}, "definitions": {"work_of_separation_J_per_m2": "The energy to part the interface into two relaxed slabs, with the film still strained.", "shortest_distance_across_A": "The shortest distance between an atom of the substrate and one of the film.", "contact_potential_eV": "The film's work function less the substrate's, on the bare faces that join."}, "search": ["the learned potential PET-MAD, with D3's dispersion, relaxed 32 placings, and has a work of separation of 1.81 J/m² for this one", "NiAl ends, before relaxing and in one cell of its face, in NiAl, NiAl at 2.0 Å", "TiAlN₂ ends, before relaxing and in one cell of its face, in TiAlN₂, TiAlN₂ at 2.1 Å", "TiAlN₂'s indices are on its ordered cell's axes, and its (110) is the (100) face of its parent rock salt"], "other_endings": [], "bonding": "shortest distance across 2.01 Å (N–Ni, the film's atom first); contacts within 1.17 times their covalent radii and 0.7 Å of both atoms' shortest: N–Ni 5.8 per nm² at 2.01 Å, Al–Ni 8.7 per nm² at 2.31–2.60 Å, Ti–Al 5.8 per nm² at 2.83 Å", "structure": {"cell_A": [[0.0, 4.041, 0.0], [-8.572, 0.0, 0.0], [0.0, 0.0, 38.4]], "symbols": "Ni Al Ni Al Ni Al Ni Al Ni Al Ni Al Ni Al Ni Al Ni Al Ni Al Ni Al Ni Al Ni Al Ni Al Ni Al Ni Al Ni Al Ni Al Al Ti N N Al Ti N N Al Ti N N Al Ti N N Al Ti N N Al Ti N N Al Ti N N Al Ti N N Al Ti N N Al Ti N N Al Ti N N Al Ti N N", "substrate_atoms": 36, "positions_from_the_learned_potential_A": [[-5.71, 2.02, 7.82], [-4.29, 0.0, 7.68], [-5.72, 4.04, 9.79], [-4.29, 2.02, 9.74], [-5.71, 2.02, 11.76], [-4.29, 4.04, 11.77], [-5.67, 0.0, 13.79], [-4.29, 2.02, 13.76], [-5.59, 2.02, 15.78], [-4.28, 0.0, 16.07], [-5.99, 0.0, 18.28], [-4.29, 2.02, 18.1], [-2.86, 2.02, 7.82], [-1.43, 0.0, 7.68], [-2.86, 4.04, 9.79], [-1.43, 2.02, 9.74], [-2.86, 2.02, 11.76], [-1.43, 4.04, 11.77], [-2.9, 0.0, 13.78], [-1.46, 2.02, 13.77], [-2.98, 2.02, 15.77], [-1.53, 0.0, 15.75], [-2.58, 4.04, 18.28], [-1.38, 2.02, 17.62], [-8.57, 2.02, 7.82], [-7.14, 0.0, 7.68], [-0.0, 4.04, 9.79], [-7.14, 2.02, 9.74], [-8.57, 2.02, 11.76], [-7.14, 4.04, 11.77], [-8.57, 0.0, 13.79], [-7.11, 2.02, 13.77], [-0.0, 2.02, 15.67], [-7.04, 0.0, 15.75], [-0.0, 0.0, 17.5], [-7.19, 2.02, 17.62], [-4.28, 2.02, 30.49], [-2.14, 0.0, 30.5], [-2.15, 2.02, 30.72], [-4.29, 0.0, 30.52], [-4.29, 0.0, 28.51], [-2.14, 2.02, 28.48], [-2.15, 0.0, 28.54], [-4.29, 2.02, 28.48], [-4.28, 2.02, 26.45], [-2.14, 0.0, 26.47], [-2.15, 2.02, 26.44], [-4.29, 0.0, 26.46], [-4.28, 0.0, 24.38], [-2.14, 2.02, 24.41], [-2.16, 0.0, 24.39], [-4.29, 2.02, 24.41], [-4.29, 2.02, 22.33], [-2.1, 0.0, 22.34], [-2.14, 2.02, 22.32], [-4.29, 0.0, 22.37], [-4.29, 0.0, 20.23], [-2.15, 2.02, 20.26], [-2.21, 0.0, 20.26], [-4.29, 2.02, 20.38], [-8.57, 2.02, 30.49], [-6.43, 0.0, 30.5], [-6.43, 2.02, 30.72], [-0.0, 0.0, 30.52], [-8.57, 0.0, 28.51], [-6.43, 2.02, 28.48], [-6.43, 0.0, 28.54], [-0.0, 2.02, 28.48], [-8.57, 2.02, 26.45], [-6.43, 0.0, 26.47], [-6.43, 2.02, 26.44], [-0.0, 0.0, 26.46], [-8.57, 0.0, 24.41], [-6.43, 2.02, 24.41], [-6.42, 0.0, 24.39], [-0.0, 2.02, 24.43], [-8.57, 2.02, 22.3], [-6.47, 0.0, 22.34], [-6.44, 2.02, 22.32], [-0.0, 0.0, 22.44], [-8.57, 0.0, 19.85], [-6.42, 2.02, 20.26], [-6.38, 0.0, 20.26], [-0.0, 2.02, 20.36]], "relaxed_positions_A": [[-5.71, 2.02, 7.82], [-4.29, 0.0, 7.68], [-5.72, 4.04, 9.79], [-4.29, 2.02, 9.74], [-5.71, 2.02, 11.76], [-4.29, 4.04, 11.77], [-5.66, 0.0, 13.81], [-4.29, 2.02, 13.75], [-5.6, 2.02, 15.75], [-4.29, 0.0, 16.09], [-5.96, 0.0, 18.33], [-4.29, 2.02, 18.06], [-2.86, 2.02, 7.82], [-1.43, 0.0, 7.68], [-2.86, 4.04, 9.79], [-1.43, 2.02, 9.74], [-2.86, 2.02, 11.76], [-1.43, 4.04, 11.77], [-2.91, 0.0, 13.8], [-1.46, 2.02, 13.77], [-2.98, 2.02, 15.75], [-1.53, 0.0, 15.77], [-2.61, 4.04, 18.33], [-1.38, 2.02, 17.64], [-8.57, 2.02, 7.82], [-7.14, 0.0, 7.68], [-0.0, 4.04, 9.79], [-7.14, 2.02, 9.74], [-8.57, 2.02, 11.76], [-7.14, 4.04, 11.77], [-8.57, 0.0, 13.8], [-7.12, 2.02, 13.77], [-0.0, 2.02, 15.69], [-7.05, 0.0, 15.77], [-0.0, 0.0, 17.53], [-7.19, 2.02, 17.65], [-4.29, 2.02, 30.61], [-2.14, 0.0, 30.61], [-2.15, 2.02, 30.84], [-4.29, 0.0, 30.64], [-4.29, 0.0, 28.62], [-2.14, 2.02, 28.6], [-2.15, 0.0, 28.65], [-4.29, 2.02, 28.6], [-4.28, 2.02, 26.56], [-2.14, 0.0, 26.59], [-2.15, 2.02, 26.56], [-4.29, 0.0, 26.57], [-4.29, 0.0, 24.47], [-2.13, 2.02, 24.46], [-2.16, 0.0, 24.51], [-4.29, 2.02, 24.51], [-4.29, 2.02, 22.43], [-2.09, 0.0, 22.39], [-2.13, 2.02, 22.41], [-4.29, 0.0, 22.48], [-4.29, 0.0, 20.32], [-2.15, 2.02, 20.37], [-2.22, 0.0, 20.31], [-4.29, 2.02, 20.48], [-8.57, 2.02, 30.61], [-6.43, 0.0, 30.61], [-6.44, 2.02, 30.84], [-0.0, 0.0, 30.64], [-8.57, 0.0, 28.62], [-6.43, 2.02, 28.6], [-6.43, 0.0, 28.65], [-0.0, 2.02, 28.6], [-8.57, 2.02, 26.56], [-6.43, 0.0, 26.59], [-6.43, 2.02, 26.56], [-0.0, 0.0, 26.57], [-8.57, 0.0, 24.5], [-6.44, 2.02, 24.46], [-6.42, 0.0, 24.51], [-0.0, 2.02, 24.54], [-8.57, 2.02, 22.36], [-6.49, 0.0, 22.39], [-6.45, 2.02, 22.41], [-0.0, 0.0, 22.54], [-8.57, 0.0, 19.84], [-6.42, 2.02, 20.37], [-6.36, 0.0, 20.31], [-0.0, 2.02, 20.44]], "largest_force_eV_per_A": 0.041}, "run_times": ["structure search with the learned potential PET-MAD and D3 (84 atoms): 134 s on 16 vCPUs (AMD EPYC).", "r²SCAN+rVV10 relaxation of a slab in our DFT code, 3 runs (36 to 84 atoms): 31 to 106 s each on 16 vCPUs (AMD EPYC, Intel Xeon).", "r²SCAN+rVV10 single point of a slab in our DFT code, 3 runs (36 to 84 atoms): 18 to 170 s each on 16 vCPUs (AMD EPYC)."]}